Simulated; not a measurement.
{"formula": "La3Ti2O4N3", "space_group": "I-4m2", "property": "elastic stiffness", "method": {"name": "r²SCAN, from the stresses under strains of about 1% with the atoms relaxed, at 0 K", "program": "dft", "known_error": "In our tests of r²SCAN on semiconductors and insulators without moments, the bulk modulus was typically 6% from the measured one (167 crystals), and the shear modulus 4%, mostly too high (57)."}, "notes": ["The constants are the independent ones, in Voigt's notation, with x along a and y in the plane of a and b.", "The first three moduli are a polycrystal's, as Hill's means of Reuss's and Voigt's bounds, and they give the sound speeds and the Debye temperature. The hydrostatic bulk modulus is a single crystal's, in the limit of zero pressure. The minimum conductivity is Cahill's estimate of what vibrations alone would carry in the same solid fully disordered, at high temperature, and isn't the crystal's.", "An elastically stable crystal can still have unstable vibrations.", "The remaining notes are on the crystal's structure and ground state.", "The gap in r²SCAN is typically 20 to 30% too narrow, by our tests."], "structure": {"cell": {"a": 3.929, "c": 20.71}, "sites": [["La", "2a", 0, 0, 0], ["La", "4e", 0, 0, 0.182], ["Ti", "4e", 0, 0, 0.4072], ["O", "4e", 0, 0, 0.2958], ["O", "4f", 0, 0.5, 0.1043], ["N", "2b", 0, 0, 0.5], ["N", "4f", 0, 0.5, 0.5995]], "relaxed_in": "r²SCAN", "starting_structure": "a calculated one from the Materials Project"}, "values": {"bulk_modulus_GPa": 185, "shear_modulus_GPa": 96.3, "young_modulus_GPa": 246, "poisson_ratio": 0.28, "elastically_stable": true, "elastic_constants_GPa": {"C11": 305, "C12": 126, "C13": 129, "C33": 285, "C44": 102, "C66": 110}, "density_g_per_cm3": 6.42, "hydrostatic_bulk_modulus_GPa": 185, "bulk_modulus_bounds_GPa": [185, 185], "shear_modulus_bounds_GPa": [95.7, 96.9], "universal_anisotropy_index": 0.07, "bulk_over_shear_modulus": 1.92, "young_moduli_along_x_y_z_GPa": [228, 228, 207], "linear_compressibilities_along_x_y_z_per_TPa": [1.74, 1.74, 1.94], "longitudinal_sound_speed_km_per_s": 6.98, "transverse_sound_speed_km_per_s": 3.87, "mean_sound_speed_km_per_s": 4.31, "debye_temperature_K": 542, "minimum_lattice_thermal_conductivity_W_per_m_K": 1.5}, "ground_state": {"method": "r²SCAN", "program": "dft", "energy_above_hull_meV_per_atom": 30, "magnetic_order": "none"}, "run_times": {"this_property": ["r²SCAN relaxation in a fixed cell for the elastic constants, 4 runs (12 atoms, 128 k-points): from 12 s (6 steps) to 23 s (7 steps) on 16 vCPUs (AMD EPYC), summing to 65 s.", "r²SCAN relaxation in a fixed cell for the elastic constants (12 atoms, 128 k-points, 4 steps): 21 s on 4 vCPUs (AMD EPYC).", "Together these used 19 vCPU-minutes."]}}